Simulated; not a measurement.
{"material": "amorphous Zr₅₃Ti₄₇ oxide", "nominal_atomic_percent": {"O": 66.67, "Ti": 15.67, "Zr": 17.67}, "how_its_cells_were_made": "The learned potential PET-MAD-S 1.6 cooled 6 melts of about 102 atoms (starting temperature 3300 to 4000 K) at 73 to 89 K/ps, with its pressure corrected to DFT's, to 45% of their starting temperature, and then to 300 K in a few ps. VASP, in r²SCAN+rVV10 without spin, then relaxed each glass's atoms and volume at 0 K. Springs kept the hot anions from pairing. So fast a quench leaves more disorder than a real glass has, and the composition may really crystallise or unmix.", "cell": "Number 3 of 6. One cell's values scatter about the glass's.", "atoms_in_the_cell": {"O": 68, "Ti": 16, "Zr": 18}, "structure": {"method": "A learned potential's quench, last relaxed in r²SCAN+rVV10 by our DFT code.", "cubic_cell_side_angstrom": 10.538, "positions_angstrom": {"O": [[9.71, 10.34, 7.24], [2.17, 2.04, 7.47], [1.49, 0.29, 1.7], [3.33, 2.15, 2.65], [6.31, 4.01, 8.71], [1.72, 5.46, 1.76], [7.01, 2.11, 1.71], [8.97, 0.31, 0.28], [0.58, 0.64, 3.97], [7.5, 6.37, 9.82], [0.64, 4.31, 7.03], [5.56, 8.74, 4.47], [5.27, 7.53, 2.22], [6.64, 1.32, 9.8], [3.67, 8.04, 5.96], [2.43, 8.28, 1.88], [0.04, 1.97, 6.18], [5.33, 2.9, 6.12], [7.57, 9.76, 5.51], [4.74, 5.47, 7.08], [2.61, 8.08, 9.88], [2.93, 1.65, 5.14], [2.15, 6.5, 7.19], [6.59, 5.13, 1.29], [8.64, 3.9, 0.15], [3.94, 0.1, 0.24], [3.02, 4.24, 5.49], [10.01, 5.81, 4.98], [4.15, 9.73, 8.0], [1.43, 5.88, 9.61], [9.27, 4.99, 2.63], [5.35, 7.26, 8.64], [4.13, 4.55, 2.59], [8.66, 8.98, 8.97], [0.18, 7.21, 2.66], [4.14, 6.01, 0.21], [4.76, 2.85, 0.61], [7.41, 7.59, 6.77], [0.45, 8.83, 0.67], [1.86, 10.1, 6.89], [1.29, 0.26, 9.55], [10.42, 7.58, 7.34], [2.07, 9.31, 4.28], [6.61, 10.11, 7.92], [8.75, 3.13, 5.03], [9.02, 9.47, 2.48], [3.93, 10.25, 2.99], [7.19, 6.64, 3.82], [3.51, 4.26, 8.99], [9.21, 5.19, 8.28], [4.54, 6.31, 4.34], [6.07, 9.2, 10.34], [7.67, 4.77, 6.44], [8.34, 1.05, 3.92], [9.96, 1.94, 8.83], [6.6, 10.23, 2.17], [4.51, 1.66, 8.29], [9.82, 1.99, 2.1], [1.58, 3.04, 0.33], [7.82, 1.86, 7.2], [1.98, 6.69, 4.53], [5.65, 1.68, 3.81], [7.68, 7.54, 1.43], [6.26, 4.27, 3.95], [0.8, 3.51, 4.16], [5.08, 0.25, 5.93], [9.91, 6.64, 0.27], [10.14, 8.69, 5.07]], "Ti": [[10.04, 2.11, 3.98], [3.58, 0.68, 6.96], [2.33, 9.65, 0.22], [8.58, 5.51, 0.97], [8.98, 8.81, 6.48], [3.51, 6.03, 5.77], [5.61, 5.62, 2.87], [0.34, 5.9, 8.08], [0.72, 0.83, 7.72], [1.56, 3.1, 5.95], [1.27, 6.95, 0.78], [0.56, 5.68, 3.58], [8.21, 0.79, 2.09], [4.8, 3.48, 7.82], [2.48, 0.74, 3.52], [5.33, 10.51, 9.29]], "Zr": [[3.48, 6.34, 8.82], [5.89, 7.27, 0.2], [8.28, 0.45, 8.78], [9.16, 3.39, 7.1], [6.7, 3.28, 0.1], [0.5, 9.21, 2.88], [3.75, 8.2, 3.61], [4.41, 3.2, 4.22], [5.65, 8.87, 6.55], [6.87, 1.27, 5.43], [5.05, 1.08, 1.85], [9.02, 8.6, 0.3], [3.18, 4.16, 0.7], [0.32, 1.62, 0.32], [7.15, 8.57, 3.25], [1.46, 8.23, 6.06], [7.02, 5.98, 7.94], [8.17, 5.05, 4.48]]}}, "density": {"method": "The volume that VASP's r²SCAN+rVV10 gave after the learned potential's quench.", "known_error": "It was 4% from the measured density (root mean square) in 45 oxide glasses and dense films.", "g_per_cm3": 4.96}, "thermal_conductivity": {"method": "Calculated by the harmonic theory of Allen and Feldman, in r²SCAN+rVV10 without spin, by our plane-wave PAW DFT code. That relaxed the cell's atoms again at its volume, to 0.003 eV/Å, and found its force constants by perturbation theory, at 500 eV and Γ. They were interpolated to 4×4×4 wavevectors, with the long-ranged forces of the Born charges. A mode's diffusivity sums its couplings to the others by the heat flux, and we gave that sum's delta function a Gaussian's standard deviation of 1.2 meV, which is four spacings of the lower half of the modes. The modes have Bose–Einstein statistics, and the structure is frozen at every temperature. Anharmonicity, the long free paths of sound waves, any electrons' heat and a film's interfaces are left out.", "known_error": "It usually reads low, and it failed its check on films. For about 55 bulk oxide glasses at room temperature, it gave a median 0.8 of the measured value, and 0.65 to 1.1 for eight in ten. About a quarter of those were measured as diffusivities, which we multiplied by our own heat capacities. For 19 oxide and nitride films the median was 0.8 too, but that range was 0.5 to 1.6, and it predicted the changes between one laboratory's films no better than assuming none. In–Zn and In–Ga–Zn oxides read 0.45 to 0.75, and no oxide of Hf or Zr could be checked. Other temperatures are nearly unchecked, and the cold values can be much lower still, as Si₃N₄'s was at 100 K.", "at_300_k_w_per_m_k": 1.1, "along_x_y_and_z_at_300_k_w_per_m_k": [1.16, 1.05, 1.08], "by_temperature_w_per_m_k": {"100 K": 0.476, "150 K": 0.713, "200 K": 0.887, "250 K": 1.01, "300 K": 1.1, "400 K": 1.2, "500 K": 1.26, "600 K": 1.3}}, "dielectric_response": {"method": "Perturbation theory in r²SCAN+rVV10 by our DFT code, on a shifted 2×2×2 mesh, with the ions' part from the harmonic modes at Γ. One soft mode can dominate that part in a cell.", "known_error": "These weren't themselves checked against measurements. In 356 oxide cells both constants were a median 2% above those of a method in VASP, whose static constant erred by about 25% against measured oxides. That one was 1.6 to 1.8 times too high for five of nine films with much La or Zr, and only 0.4 to 0.6 of the four highest measured constants, those of Nb₂O₅, SrTa₂O₆, LaLuO₃ and a bismuth borate.", "electronic_dielectric_constant": 5.33, "static_dielectric_constant": 29.9, "mean_born_charges_e": {"O": -2.66, "Ti": 5.22, "Zr": 5.42}}, "run_times": ["r²SCAN+rVV10 relaxation, perturbation theory with a field and Allen–Feldman sums in our DFT code (102 atoms): 648 s on 16 vCPUs (AMD EPYC)."]}